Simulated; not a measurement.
{"formula": "KAlS4", "space_group": "P-1", "property": "spin–orbit splittings at the band edges", "method": {"name": "r²SCAN with spin–orbit coupling", "program": "dft", "known_error": "In our tests on 11 semiconductors with no atom heavier than tellurium, r²SCAN's split-off energies were typically 5% under the measured ones (in Carrier and Wei, arXiv:cond-mat/0403409), while its gaps are usually too narrow, and its spin splittings have had only one test against measurement (Sakano et al., arXiv:1205.3005)."}, "notes": ["The bands, and so the gap, were made self-consistent with spin–orbit coupling, with no atom moved.", "The crystal has an inversion, which with time reversal keeps every level twofold, so no band's spins are split.", "Coordinates of k are in the reciprocal axes of the conventional cell.", "The remaining notes are on the crystal's structure and ground state.", "The gap in r²SCAN+rVV10 is typically 20 to 30% too narrow, by our tests."], "caution": "The crystal's structure or ground state is in some doubt; see the notes after the results.", "values": {"r²SCAN_gap_without_the_coupling_eV": 1.98, "r²SCAN_gap_with_the_coupling_eV": 1.98, "valence_top_at": "zone-boundary point k = (0, 0, 0.5)", "conduction_bottom_at": "near k = (−0.37, 0.29, 0.08)", "valence_spin_splitting_meV": 0, "valence_spin_splitting_coefficient_α_eV_Å": 0, "conduction_spin_splitting_meV": 0, "conduction_spin_splitting_coefficient_α_eV_Å": 0}, "structure": {"cell": {"a": 6.039, "b": 7.096, "c": 8.22, "alpha": 91.39, "beta": 63.85, "gamma": 74.66}, "sites": [["K", "2i", 0.0596, 0.1615, 0.2033], ["Al", "2i", 0.3296, 0.6006, 0.184], ["S", "2i", 0.0909, 0.3861, 0.6339], ["S", "2i", 0.2677, 0.1831, 0.7556], ["S", "2i", 0.3516, 0.8205, 0.3757], ["S", "2i", 0.4001, 0.7093, 0.9156]], "relaxed_in": "r²SCAN+rVV10", "starting_structure": "a calculated one from the Alexandria database"}, "ground_state": {"method": "r²SCAN+rVV10", "program": "dft", "energy_above_hull_meV_per_atom": 80, "magnetic_order": "none"}, "notes_on_the_results": {"notes": ["Without the coupling, neither edge is a threefold level that lies clear of the other bands, so no split-off energy is given.", "The remaining notes are on the crystal's structure and ground state.", "The crystal's relaxation moved far from the starting structure."]}, "run_times": {"this_property": ["r²SCAN single point (12 atoms, 36 k-points): 9 s on 4 vCPUs (Intel Xeon).", "r²SCAN single point (12 atoms, 140 k-points): 16 s on 16 vCPUs (Intel Xeon).", "r²SCAN single point with band energies, 3 runs (12 atoms, 36 k-points): from 8 s (bands at 145 k-points) to 13 s (bands at 60 k-points) on 16 vCPUs (Intel Xeon), summing to 31 s.", "r²SCAN+SOC single point with band energies (12 atoms, 36 k-points, with a search for the band edges over many further k-points): 14 s on 16 vCPUs (Intel Xeon).", "Together these used 17 vCPU-minutes."]}}